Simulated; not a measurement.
{"formula": "MgAlF6", "space_group": "Fm-3m", "property": "plasma frequency and Fermi velocity", "method": {"name": "r²SCAN", "program": "The DFT code and BoltzTraP2 26.3.1", "known_error": "In our tests on 28 metals, its plasma frequencies missed the measured ones by 13% in the median and were mostly too high, most of all in the magnets Fe and FeSn, at 1.7 and 2.6 times the measured."}, "notes": ["BoltzTraP2 interpolated the bands from 455 irreducible k-points. The sums over the Fermi surface are at 300 K, without spin–orbit coupling. The plasma frequency is Drude's, unscreened. All electrons are taken to have one mean free path λ, which isn't calculated. Correlations that make electrons heavier are left out.", "These are the figures of the magnetic order that is given, and can change much with that order.", "The remaining notes are on the crystal's structure and ground state.", "r²SCAN can give a metal moments that are too large, or that the real one lacks, and can choose the wrong order."], "caution": "The crystal's structure or ground state is in some doubt; see the notes after the results.", "values": {"plasma_frequency_eV": 1.57, "rms_fermi_velocity_1e5_m_per_s": 1.43, "resistivity_times_mean_free_path_1e-16_ohm_m2": 29.3, "spin_polarisation_of_current_percent": -100}, "structure": {"cell": {"a": 7.504}, "sites": [["Mg", "4a", 0, 0, 0], ["Al", "4b", 0.5, 0.5, 0.5], ["F", "24e", 0.2615, 0, 0]], "relaxed_in": "r²SCAN", "starting_structure": "a calculated one from the Alexandria database"}, "ground_state": {"method": "r²SCAN", "program": "dft", "energy_above_hull_meV_per_atom": 119, "magnetic_order": "ferromagnetic"}, "notes_on_the_results": {"notes": ["The mean plasma frequency is 0.00 eV for the majority spin and 1.57 eV for the minority spin, which add in squares. In these sums the two spins have 0.00 and 0.62 states per eV and atom. With one relaxation time, the current's spin polarisation is 100%, in favour of the minority spin.", "The remaining notes are on the crystal's structure and ground state.", "The crystal's carriers and moments are those of holes in its anions' p bands. A functional without exact exchange spreads such holes too far, and so can a hybrid on the same symmetric structure. A real crystal would probably trap them, on single anions or in bonds between two, and not be a magnetic metal."]}, "run_times": {"this_property": ["r²SCAN single point with band energies, 2 runs (8 atoms, 1,024 k-points, spin-polarised): 13 s (bands at 35 k-points) and 16 s (bands at 73 k-points) on 4 vCPUs (AMD EPYC).", "r²SCAN single point with band energies, 5 runs (8 atoms, 1,024 k-points, spin-polarised): from 8 s (bands at 165 k-points) to 21 s (bands at 455 k-points) on 16 vCPUs, summing to 64 s.", "BoltzTraP2, band interpolation and Boltzmann transport, 4 runs (8 atoms, 9 bands): from 6 s (35 irreducible k-points) to 8 s (455 irreducible k-points) on 4 vCPUs (Intel Xeon), summing to 27 s.", "Together these used 21 vCPU-minutes."]}}